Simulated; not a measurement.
{"formula": "Li2La2Si3", "space_group": "Cmcm", "property": "Seebeck coefficient against doping and temperature", "of": {"carriers": "electrons"}, "method": {"name": "Boltzmann equation at a constant relaxation time, on r²SCAN's bands with spin–orbit coupling", "program": "The DFT code and BoltzTraP2 26.3.1", "known_error": "In our tests on six undoped semimetals at 300 K, it had the wrong sign in four, and missed the measured coefficients by 9 to 177 μV/K. In later tests with the DFT code on ScAs and WSi₂, whose bands overlap by over 1 eV, it had the right signs, and missed their small coefficients by up to 7 μV/K. Our only test on a doped crystal whose bands overlap by over 0.1 eV in r²SCAN was Cu₃SbSe₄, which is really a semiconductor, and there it missed measured coefficients by up to 340 μV/K. Our checks add no k-points between the lines that a note describes, so a value can occasionally be off by several times what they show, above all where many bands cross near an edge, as in a supercell."}, "notes": ["Each mass is that of one parabolic band with as many electrons and the same conductivity or Seebeck coefficient. Those are of the electrons alone, and count the undoped crystal's own among them.", "The values without an axis are for grains of all orientations side by side.", "While one sign of carrier conducts, the coefficient depends on how the relaxation time changes with energy, and not on its length. The second set of values has scattering in proportion to the density of states, which in doped crystals missed measurements by more, nearly always falling short, and sometimes had the wrong sign. Among undoped semimetals it had the measured sign in CoSi, NbP, NbAs, TaAs and ScAs, but on r²SCAN's bands not in Fe₂VAl.", "Doping only moves the Fermi level in the static crystal's bands, which is crude at 10²¹ per cm³. Phonon drag and polarons are left out, and whether the crystal can be so doped or so heated isn't calculated."], "caution": "Some of these results are doubtful; see the notes after them.", "structure": {"cell": {"a": 4.524, "b": 18.851, "c": 6.927}, "sites": [["Li", "8f", 0, 0.1878, 0.0605], ["La", "4c", 0, 0.3396, 0.25], ["La", "4c", 0, 0.5524, 0.25], ["Si", "4c", 0, 0.7196, 0.25], ["Si", "8f", 0, 0.0563, 0.578]], "relaxed_in": "r²SCAN", "starting_structure": "a calculated one from the Materials Project"}, "values": {"net_doping_per_cm3": [1e+18, 1e+19, 1e+20, 1e+21], "seebeck_coefficient_microvolt_per_K": {"300 K": [-14, -14, -22, -27], "600 K": [-15, -15, -21, -38], "900 K": [-13, -13, -17, -36]}, "seebeck_coefficient_with_scattering_by_density_of_states_microvolt_per_K": {"300 K": [12, 12, 11, 7], "600 K": [16, 16, 16, 8], "900 K": [14, 14, 14, 10]}, "seebeck_coefficient_by_axis_microvolt_per_K": {"a": {"300 K": [-18, -18, -25, -30], "600 K": [-22, -23, -28, -44], "900 K": [-18, -19, -23, -44]}, "b": {"300 K": [-1, -2, -20, -35], "600 K": [-3, -4, -13, -52], "900 K": [-13, -13, -18, -50]}, "c": {"300 K": [-14, -15, -19, -20], "600 K": [-12, -12, -17, -27], "900 K": [-7, -8, -10, -22]}}, "conductivity_over_relaxation_time_1e18_per_ohm_m_s": {"300 K": [48, 48, 50, 77], "600 K": [55, 55, 56, 74], "900 K": [62, 62, 63, 74]}, "conductivity_over_relaxation_time_by_axis_1e18_per_ohm_m_s": {"a": {"300 K": [58, 58, 60, 98], "600 K": [67, 67, 68, 94], "900 K": [75, 76, 77, 94]}, "b": {"300 K": [20, 20, 21, 39], "600 K": [27, 27, 27, 38], "900 K": [32, 32, 32, 39]}, "c": {"300 K": [65, 65, 67, 95], "600 K": [72, 72, 73, 90], "900 K": [78, 78, 79, 88]}}, "undoped_seebeck_coefficient_microvolt_per_K": {"300 K": -14, "600 K": -14, "900 K": -13}, "undoped_seebeck_coefficient_with_scattering_by_density_of_states_microvolt_per_K": {"300 K": 12, "600 K": 16, "900 K": 14}, "undoped_seebeck_coefficient_by_axis_microvolt_per_K": {"a": {"300 K": -18, "600 K": -22, "900 K": -18}, "b": {"300 K": 0, "600 K": -3, "900 K": -13}, "c": {"300 K": -14, "600 K": -12, "900 K": -7}}, "undoped_conductivity_over_relaxation_time_1e18_per_ohm_m_s": {"300 K": 48, "600 K": 55, "900 K": 62}, "undoped_conductivity_over_relaxation_time_by_axis_1e18_per_ohm_m_s": {"a": {"300 K": 58, "600 K": 67, "900 K": 75}, "b": {"300 K": 20, "600 K": 27, "900 K": 32}, "c": {"300 K": 65, "600 K": 72, "900 K": 78}}, "undoped_carriers_of_each_sign_per_cm3": {"300 K": 1.7e+20, "600 K": 2.8e+20, "900 K": 4.3e+20}, "fermi_level_above_the_conduction_band_bottom_eV": {"300 K": [0.14, 0.14, 0.16, 0.26], "600 K": [0.13, 0.13, 0.15, 0.25], "900 K": [0.12, 0.12, 0.13, 0.24]}, "conductivity_mass_in_electron_masses": {"300 K": [0.19, 0.19, 0.21, 0.38], "600 K": [0.29, 0.29, 0.3, 0.45], "900 K": [0.4, 0.4, 0.41, 0.54]}, "seebeck_mass_in_electron_masses": {"300 K": [1.1, 1.1, 1.2, 1.2], "600 K": [1.2, 1.2, 1.2, 1.2], "900 K": [1.2, 1.2, 1.2, 1.1]}, "highest_power_factor_over_relaxation_time_1e10_W_per_m_K2_s": {"300 K": 6.7, "600 K": 11, "900 K": 9.7}, "doping_at_that_power_factor_per_cm3": {"300 K": 6e+20, "600 K": 1e+21, "900 K": 1e+21}, "seebeck_coefficient_at_that_power_factor_microvolt_per_K": {"300 K": -32, "600 K": -38, "900 K": -36}, "overlap_of_these_bands_eV": 0.32}, "ground_state": {"method": "r²SCAN", "program": "dft", "energy_above_hull_meV_per_atom": 0, "magnetic_order": "none"}, "notes_on_the_results": {"notes": ["The undoped crystal's own electrons and holes change the coefficient by 10 μV/K or more up to 10²⁰ per cm³ at 300 K, up to 10²¹ at 600 K and up to 10²¹ at 900 K, and the second set's often at heavier doping and lower temperature too. Those values hang on the overlap, and on giving electrons and holes the same relaxation time. r²SCAN can close a real gap.", "The bands have an overlap of 0.32 eV, against an overlap of 0.33 eV without spin–orbit coupling. A narrow gap or an overlap can change much with the method, and these results with it. r²SCAN puts empty f bands too low and filled ones too high, so these results would be unreliable if the narrow f bands of La lay near a band edge, which this calculation doesn't tell.", "Within 0.3 eV of their bottom, the conduction bands have minima at a point near k = (0.12, 1, 0.48) (2 valleys, shared by 2 bands), at a point near k = (0, 0, 0.47) (2 valleys, 0.05 eV higher), at a point near k = (0.12, 1, 0.07) (4 valleys, 0.11 eV higher), at a point near k = (0, 0.81, 0.23) (4 valleys, 0.16 eV higher) and further off at other points. Here k is in the reciprocal axes of the conventional cell. Valleys with a barrier of under 15 meV between them count as one. Where two bands cross, the interpolation can make the crossing look like a valley.", "The sums count the calculated bands' states within 1.2 eV of the band edges, with BoltzTraP2's limit on the Fermi function's argument (fd._FD_XMAX) set to 60. For the second set, our script finds the mean squared velocity at each energy in bins of 0.005 meV, on up to eight randomly shifted k-meshes.", "BoltzTraP2 interpolated the bands from 1,899 k-points that symmetry leaves distinct, and misses further points near the edges by about 2 meV. The crystal's lattice planes lie up to 9.4 Å apart, so each k-point near a band edge was put on a line of 16 across the zone, at right angles to those planes. As a check, the sums were repeated with lines of half as many, and with a Fourier series that is smoother from one line to the next, and on a coarser mesh of the interpolated bands, each time with other random shifts. That changes the given tables of Seebeck coefficients and conductivities by 5% or less, with a coefficient's size taken as at least 86 μV/K and at most 500.", "If the real crystal has a gap, even HSE06 may leave it too narrow or closed, since the structure was relaxed without one, which can move the bonds that set it.", "The undoped values hang on the overlap, and the coefficient above all on the assumption that electrons and holes have the same relaxation time. At 300, 600 and 900 K the two sets disagree even in its sign, so the bands alone don't settle it.", "The highest power factor is sought among the dopings of 10¹⁷ to 10²¹ per cm³ that give the coefficient the carriers' own sign, and leave the Fermi level within 0.5 eV of the overlap. At 600 and 900 K it is still rising at one of those limits. At 300, 600 and 900 K its coefficient is under 100 μV/K in size, so the carriers' own conduction of heat would leave a poor thermoelectric."]}, "run_times": {"this_property": ["r²SCAN+SOC single point with band energies, 4 runs (14 atoms, 162 k-points): from 26 s (bands at 34 k-points) to 78 s (bands at 265 k-points) on 16 vCPUs (Intel Xeon), summing to 3.7 min.", "r²SCAN+SOC single point with band energies, 5 runs (14 atoms, 162 k-points): from 81 s (bands at 250 k-points) to 5.0 min (bands at 249 k-points) on 16 vCPUs (Intel Xeon), summing to 14 min.", "BoltzTraP2, band interpolation and Boltzmann transport, 4 runs (14 atoms, 13 bands): from 35 s to 99 s (both of those: 1,899 irreducible k-points) on 4 vCPUs (AMD EPYC), summing to 4.0 min.", "BoltzTraP2, band interpolation and search for valleys (14 atoms, 13 bands, 658 irreducible k-points): 10 s on 4 vCPUs (Intel Xeon).", "Together these used 4.9 vCPU-hours."]}}